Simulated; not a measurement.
{"series": "The ions of WH2Clₙ, in the gas", "what_changes": "the number of Cl ligands, n", "about": "These values are gathered from the members' own records, and the series may have further members that aren't given here. A pair of members is compared in the methods that have both. The methods disagree on it if two put it in opposite orders, each by more than any stated margin, and it's otherwise too close to tell if one is within that margin. Signs are counted likewise. A percentage is null where the mean size is within the margin. Agreement between methods doesn't show that they're right.", "quantities": [{"quantity": "the vertical ionisation energy, in eV", "methods_and_checks": ["Single points in PySCF, in a triple-zeta basis with diffuse functions (quadruple zeta for CCSD(T)), on ωB97X-D3(BJ) structures, with a shared spin–orbit shift and, unless the value is vertical, zero-point energy. A member may never have been made. The check that follows covers only the members that are marked as within it. On 24 measured vertical ionisation energies of transition metals' compounds (d⁰ and d¹⁰ halides and oxides, metallocenes and two carbonyls), ωB97M-V is off by a mean of 0.22 eV (2.3%), which passes the limit of 5% that was set beforehand, as do its trends."], "members": [{"member": "WH2", "ωB97M-V": 8.28, "PBE0-D3(BJ)": 8.41, "r²SCAN-D4": 8.47, "B2GP-PLYP-D3(BJ)": 8.25, "CCSD(T)": 8.28}, {"member": "WH2Cl", "ωB97M-V": 8.6, "PBE0-D3(BJ)": 8.61, "r²SCAN-D4": 8.57, "B2GP-PLYP-D3(BJ)": 8.53, "CCSD(T)": 8.56}, {"member": "WH2Cl2", "ωB97M-V": 8.55, "PBE0-D3(BJ)": 8.49, "r²SCAN-D4": 8.38, "B2GP-PLYP-D3(BJ)": 8.37, "CCSD(T)": 8.41}, {"member": "WH2Cl3", "note": "WH2Cl3 keeps 1 imaginary mode, of up to 92i cm⁻¹, which pushing the atoms that way didn't remove.", "ωB97M-V": 8.55, "PBE0-D3(BJ)": 8.42, "r²SCAN-D4": 8.25, "B2GP-PLYP-D3(BJ)": 8.28, "CCSD(T)": 8.38}, {"member": "WH2Cl4", "ωB97M-V": 10.37, "PBE0-D3(BJ)": 10.07, "r²SCAN-D4": 9.84, "B2GP-PLYP-D3(BJ)": 10.12, "CCSD(T)": 10.29}], "agreement": {"margin": 0.05, "all methods": {"on_each_member's_sign": {"agree": 5, "disagree": 0}, "on_each_pair's_order": {"agree": 5, "disagree": 2, "too_close_to_tell": 3}}, "PBE0-D3(BJ) against ωB97M-V": {"on_each_member's_sign": {"agree": 5, "disagree": 0}, "on_each_pair's_order": {"agree": 6, "disagree": 0, "too_close_to_tell": 4}, "mean_difference": -0.07, "mean_absolute_difference_as_percent_of_the_mean_size": 1.4, "mean_absolute_difference_in_changes_between_members_as_percent_of_their_mean_size": 23.6}, "r²SCAN-D4 against ωB97M-V": {"on_each_member's_sign": {"agree": 5, "disagree": 0}, "on_each_pair's_order": {"agree": 5, "disagree": 2, "too_close_to_tell": 3}, "mean_difference": -0.168, "mean_absolute_difference_as_percent_of_the_mean_size": 2.8, "mean_absolute_difference_in_changes_between_members_as_percent_of_their_mean_size": 40.4}, "B2GP-PLYP-D3(BJ) against ωB97M-V": {"on_each_member's_sign": {"agree": 5, "disagree": 0}, "on_each_pair's_order": {"agree": 6, "disagree": 0, "too_close_to_tell": 4}, "mean_difference": -0.16, "mean_absolute_difference_as_percent_of_the_mean_size": 1.8, "mean_absolute_difference_in_changes_between_members_as_percent_of_their_mean_size": 15.6}, "CCSD(T) against ωB97M-V": {"on_each_member's_sign": {"agree": 5, "disagree": 0}, "on_each_pair's_order": {"agree": 7, "disagree": 0, "too_close_to_tell": 3}, "mean_difference": -0.086, "mean_absolute_difference_as_percent_of_the_mean_size": 1.0, "mean_absolute_difference_in_changes_between_members_as_percent_of_their_mean_size": 10.4}}}, {"quantity": "the adiabatic ionisation energy, in eV", "methods_and_checks": ["Single points in PySCF, in a triple-zeta basis with diffuse functions (quadruple zeta for CCSD(T)), on ωB97X-D3(BJ) structures, with a shared spin–orbit shift and, unless the value is vertical, zero-point energy. A member may never have been made. Each ion has the lowest form that any start reached. Other isomers weren't searched for, and may lie lower. The check that follows covers only the members that are marked as within it. On 23 measured adiabatic ionisation energies of transition metals' compounds (small oxides, carbonyls, Cp compounds and three monofluorides), ωB97M-V is off by a mean of 0.22 eV (2.9%), which passes the limit of 5% that was set beforehand, as do its trends."], "members": [{"member": "WH2", "note": "WH2⁺ has 1 new H–H contact at a bonding distance (0.80 Å). So this value isn't comparable with an intact ion's.", "ωB97M-V": 8.31, "PBE0-D3(BJ)": 8.33, "r²SCAN-D4": 8.42, "B2GP-PLYP-D3(BJ)": 8.26, "CCSD(T)": 8.2}, {"member": "WH2Cl", "ωB97M-V": 8.43, "PBE0-D3(BJ)": 8.44, "r²SCAN-D4": 8.41, "B2GP-PLYP-D3(BJ)": 8.36, "CCSD(T)": 8.43}, {"member": "WH2Cl2", "ωB97M-V": 8.24, "PBE0-D3(BJ)": 8.18, "r²SCAN-D4": 8.11, "B2GP-PLYP-D3(BJ)": 8.08, "CCSD(T)": 8.14}, {"member": "WH2Cl3", "note": "WH2Cl3 keeps 1 imaginary mode, of up to 92i cm⁻¹, which pushing the atoms that way didn't remove.", "ωB97M-V": 8.33, "PBE0-D3(BJ)": 8.2, "r²SCAN-D4": 8.07, "B2GP-PLYP-D3(BJ)": 8.11, "CCSD(T)": 8.23}, {"member": "WH2Cl4", "note": "WH2Cl4⁺ has 1 new H–H contact at a bonding distance (0.75 Å). So this value isn't comparable with an intact ion's.", "ωB97M-V": 7.59, "PBE0-D3(BJ)": 7.62, "r²SCAN-D4": 7.62, "B2GP-PLYP-D3(BJ)": 7.57, "CCSD(T)": 7.69}], "agreement": {"margin": 0.05, "all methods": {"on_each_member's_sign": {"agree": 5, "disagree": 0}, "on_each_pair's_order": {"agree": 7, "disagree": 0, "too_close_to_tell": 3}}, "PBE0-D3(BJ) against ωB97M-V": {"on_each_member's_sign": {"agree": 5, "disagree": 0}, "on_each_pair's_order": {"agree": 8, "disagree": 0, "too_close_to_tell": 2}, "mean_difference": -0.026, "mean_absolute_difference_as_percent_of_the_mean_size": 0.6, "mean_absolute_difference_in_changes_between_members_as_percent_of_their_mean_size": 22.6}, "r²SCAN-D4 against ωB97M-V": {"on_each_member's_sign": {"agree": 5, "disagree": 0}, "on_each_pair's_order": {"agree": 7, "disagree": 0, "too_close_to_tell": 3}, "mean_difference": -0.054, "mean_absolute_difference_as_percent_of_the_mean_size": 1.3, "mean_absolute_difference_in_changes_between_members_as_percent_of_their_mean_size": 50.8}, "B2GP-PLYP-D3(BJ) against ωB97M-V": {"on_each_member's_sign": {"agree": 5, "disagree": 0}, "on_each_pair's_order": {"agree": 8, "disagree": 0, "too_close_to_tell": 2}, "mean_difference": -0.104, "mean_absolute_difference_as_percent_of_the_mean_size": 1.3, "mean_absolute_difference_in_changes_between_members_as_percent_of_their_mean_size": 28.8}, "CCSD(T) against ωB97M-V": {"on_each_member's_sign": {"agree": 5, "disagree": 0}, "on_each_pair's_order": {"agree": 9, "disagree": 0, "too_close_to_tell": 1}, "mean_difference": -0.042, "mean_absolute_difference_as_percent_of_the_mean_size": 1.0, "mean_absolute_difference_in_changes_between_members_as_percent_of_their_mean_size": 29.4}}}, {"quantity": "the adiabatic electron affinity, in eV", "methods_and_checks": ["Single points in PySCF, in a triple-zeta basis with diffuse functions (quadruple zeta for CCSD(T)), on ωB97X-D3(BJ) structures, with a shared spin–orbit shift and, unless the value is vertical, zero-point energy. A member may never have been made. Each ion has the lowest form that any start reached. Other isomers weren't searched for, and may lie lower. The check that follows covers only the members that are marked as within it. On 36 measured adiabatic electron affinities of transition metals' compounds (mostly oxides and carbonyls, with only two halides), ωB97M-V is off by a mean of 0.20 eV (9.8%), which passes the limit of 12% that was set beforehand, as do its trends."], "members": [{"member": "WH2", "ωB97M-V": 0.74, "PBE0-D3(BJ)": 0.75, "r²SCAN-D4": 0.72, "B2GP-PLYP-D3(BJ)": 0.64, "CCSD(T)": 0.8}, {"member": "WH2Cl", "ωB97M-V": 1.52, "PBE0-D3(BJ)": 1.54, "r²SCAN-D4": 1.5, "B2GP-PLYP-D3(BJ)": 1.47, "CCSD(T)": 1.61}, {"member": "WH2Cl2", "ωB97M-V": 1.82, "PBE0-D3(BJ)": 1.75, "r²SCAN-D4": 1.67, "B2GP-PLYP-D3(BJ)": 1.7, "CCSD(T)": 1.83}, {"member": "WH2Cl3", "note": "WH2Cl3 keeps 1 imaginary mode, of up to 92i cm⁻¹, which pushing the atoms that way didn't remove.", "ωB97M-V": 2.38, "PBE0-D3(BJ)": 2.2, "r²SCAN-D4": 2.15, "B2GP-PLYP-D3(BJ)": 2.19, "CCSD(T)": 2.29}, {"member": "WH2Cl4", "ωB97M-V": 3.55, "PBE0-D3(BJ)": 3.3, "r²SCAN-D4": 3.17, "B2GP-PLYP-D3(BJ)": 3.24, "CCSD(T)": 3.39}], "agreement": {"margin": 0.05, "all methods": {"on_each_member's_sign": {"agree": 5, "disagree": 0}, "on_each_pair's_order": {"agree": 10, "disagree": 0}}, "PBE0-D3(BJ) against ωB97M-V": {"on_each_member's_sign": {"agree": 5, "disagree": 0}, "on_each_pair's_order": {"agree": 10, "disagree": 0}, "mean_difference": -0.094, "mean_absolute_difference_as_percent_of_the_mean_size": 5.3, "mean_absolute_difference_in_changes_between_members_as_percent_of_their_mean_size": 11.3}, "r²SCAN-D4 against ωB97M-V": {"on_each_member's_sign": {"agree": 5, "disagree": 0}, "on_each_pair's_order": {"agree": 10, "disagree": 0}, "mean_difference": -0.16, "mean_absolute_difference_as_percent_of_the_mean_size": 8.0, "mean_absolute_difference_in_changes_between_members_as_percent_of_their_mean_size": 14.4}, "B2GP-PLYP-D3(BJ) against ωB97M-V": {"on_each_member's_sign": {"agree": 5, "disagree": 0}, "on_each_pair's_order": {"agree": 10, "disagree": 0}, "mean_difference": -0.154, "mean_absolute_difference_as_percent_of_the_mean_size": 7.7, "mean_absolute_difference_in_changes_between_members_as_percent_of_their_mean_size": 9.4}, "CCSD(T) against ωB97M-V": {"on_each_member's_sign": {"agree": 5, "disagree": 0}, "on_each_pair's_order": {"agree": 10, "disagree": 0}, "mean_difference": -0.018, "mean_absolute_difference_as_percent_of_the_mean_size": 4.1, "mean_absolute_difference_in_changes_between_members_as_percent_of_their_mean_size": 10.0}}}, {"quantity": "the peak of the total cross section for ionisation by electrons, in Å²", "methods_and_checks": ["The binary-encounter-Bethe (BEB) model, on PySCF's Hartree–Fock orbitals with its threshold moved to DFT's ionisation energy, or on G₀W₀'s levels from ωB97X-D3(BJ). Both have core potentials beyond Ne. On 1 measured peak cross section of a transition metal's compound, BEB on Hartree–Fock's levels is off by 0.30 Å² (2.0%), but that is too few to judge."], "members": [{"member": "WH2", "BEB on Hartree–Fock's levels": 7.44, "BEB on G₀W₀'s levels": 8.04}, {"member": "WH2Cl", "BEB on Hartree–Fock's levels": 9.16, "BEB on G₀W₀'s levels": 10.5}, {"member": "WH2Cl2", "BEB on Hartree–Fock's levels": 11.4, "BEB on G₀W₀'s levels": 13.1}, {"member": "WH2Cl3", "note": "WH2Cl3 keeps 1 imaginary mode, of up to 92i cm⁻¹, which pushing the atoms that way didn't remove.", "BEB on Hartree–Fock's levels": 14.1, "BEB on G₀W₀'s levels": 16.3}, {"member": "WH2Cl4", "BEB on Hartree–Fock's levels": 16.7, "BEB on G₀W₀'s levels": 19.5}], "agreement": {"BEB on G₀W₀'s levels against BEB on Hartree–Fock's levels": {"on_each_member's_sign": {"agree": 5, "disagree": 0}, "on_each_pair's_order": {"agree": 10, "disagree": 0}, "mean_difference": 1.73, "mean_absolute_difference_as_percent_of_the_mean_size": 14.7, "mean_absolute_difference_in_changes_between_members_as_percent_of_their_mean_size": 22.4}}}, {"quantity": "the mean static electronic polarisability, in Å³", "methods_and_checks": ["ωB97M-V without its VV10 term, in PySCF, with all electrons in x2c-TZVPPall and diffuse functions. The polarisability is the electronic part alone, from the dipole in small static fields. The check that follows covers only the members that are marked as within it. On 16 measured polarisabilities (of hydrides, halides, three metallocenes and OsO4), ωB97M-V is off by a mean of 0.31 Å³ (3.6%), which passes the limit of 6% that was set beforehand, as do its trends."], "members": [{"member": "WH2", "ωB97M-V": 8.4}, {"member": "WH2Cl", "ωB97M-V": 9.2}, {"member": "WH2Cl2", "ωB97M-V": 10.9}, {"member": "WH2Cl3", "note": "WH2Cl3 keeps 1 imaginary mode, of up to 92i cm⁻¹, which pushing the atoms that way didn't remove.", "ωB97M-V": 13.1}, {"member": "WH2Cl4", "ωB97M-V": 16.3}]}]}